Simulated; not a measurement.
{"formula": "C16H11BrO2", "space_group": "P-1", "property": "electric field gradients and quadrupole couplings", "method": {"name": "r²SCAN+rVV10", "program": "dft", "known_error": "In our tests on 74 crystals, 83 quadrupole couplings of various elements lay typically 10% from the measured ones, and within 25% four times in five, though small ones can be far off."}, "notes": ["The gradients are for atoms at rest. Vzz is the tensor's principal value of largest size. A coupling is the size of eQVzz/h, for the isotope's tabulated quadrupole moment Q (Stone, IAEA, INDC(NDS)-0833, 2021). A site's number counts its element's sites in the structure's order.", "Our tests had no ²H. Where water or a CH₃, NH₃ or NH₄ group turns, a measured coupling is an average, and can be far smaller.", "The remaining notes are on the crystal's structure and ground state.", "In a crystal of molecules, the gap in r²SCAN+rVV10 was typically 35 to 45% narrower than by G₀W₀ in our tests."], "caution": "Some of these results are doubtful; see the notes after them.", "structure": {"cell": {"a": 7.406, "b": 8.113, "c": 11.174, "alpha": 90.32, "beta": 96.6, "gamma": 114.86}, "sites": [["C", "2i", 0.0648, 0.3106, 0.4005], ["C", "2i", 0.0858, 0.8325, 0.4239], ["C", "2i", 0.0987, 0.1782, 0.6296], ["C", "2i", 0.0997, 0.7669, 0.5372], ["C", "2i", 0.1173, 0.1109, 0.7533], ["C", "2i", 0.1735, 0.2544, 0.8526], ["C", "2i", 0.1848, 0.4236, 0.8438], ["C", "2i", 0.2477, 0.3193, 0.4538], ["C", "2i", 0.2379, 0.5423, 0.9496], ["C", "2i", 0.2482, 0.7191, 0.9474], ["C", "2i", 0.2683, 0.2958, 0.0685], ["C", "2i", 0.2646, 0.2534, 0.5669], ["C", "2i", 0.283, 0.4794, 0.0614], ["C", "2i", 0.3024, 0.8284, 0.0526], ["C", "2i", 0.3406, 0.5921, 0.1672], ["C", "2i", 0.3504, 0.7655, 0.1628], ["H", "2i", 0.024, 1.0019, 0.2308], ["H", "2i", 0.0508, 0.3601, 0.3116], ["H", "2i", 0.1548, 0.4689, 0.756], ["H", "2i", 0.2177, 0.8953, 0.3783], ["H", "2i", 0.2314, 0.0574, 0.7616], ["H", "2i", 0.2151, 0.7696, 0.8619], ["H", "2i", 0.3087, 0.9641, 0.0506], ["H", "2i", 0.3773, 0.3753, 0.4055], ["H", "2i", 0.3778, 0.5397, 0.2507], ["H", "2i", 0.3963, 0.8545, 0.2439], ["H", "2i", 0.4073, 0.2567, 0.6057], ["O", "2i", 0.2113, 0.191, 0.9613], ["O", "2i", 0.2994, 0.225, 0.1592], ["Br", "2i", 0.3539, 0.7893, 0.612]], "relaxed_in": "r²SCAN+rVV10", "starting_structure": "a measured one from the Crystallography Open Database"}, "values": {"sites": {"C1": {"Vzz_1e21_V_per_m2": 2.38, "asymmetry": 0.25}, "C2": {"Vzz_1e21_V_per_m2": 2.34, "asymmetry": 0.17}, "C3": {"Vzz_1e21_V_per_m2": 2.67, "asymmetry": 0.41}, "C4": {"Vzz_1e21_V_per_m2": -3.53, "asymmetry": 0.68}, "C5": {"Vzz_1e21_V_per_m2": -0.96, "asymmetry": 0.94}, "C6": {"Vzz_1e21_V_per_m2": -3.85, "asymmetry": 0.37}, "C7": {"Vzz_1e21_V_per_m2": 1.55, "asymmetry": 0.36}, "C8": {"Vzz_1e21_V_per_m2": 3.05, "asymmetry": 0.1}, "C9": {"Vzz_1e21_V_per_m2": 3.31, "asymmetry": 0.14}, "C10": {"Vzz_1e21_V_per_m2": 2.65, "asymmetry": 0.28}, "C11": {"Vzz_1e21_V_per_m2": -3.74, "asymmetry": 0.38}, "C12": {"Vzz_1e21_V_per_m2": 2.64, "asymmetry": 0.2}, "C13": {"Vzz_1e21_V_per_m2": 1.69, "asymmetry": 0.8}, "C14": {"Vzz_1e21_V_per_m2": 3.84, "asymmetry": 0.11}, "C15": {"Vzz_1e21_V_per_m2": 3.24, "asymmetry": 0.19}, "C16": {"Vzz_1e21_V_per_m2": 2.81, "asymmetry": 0.13}, "H1": {"Vzz_1e21_V_per_m2": 2.56, "asymmetry": 0.03, "isotope": "2H", "quadrupole_coupling_size_MHz": 0.177, "highest_NQR_line_MHz": 0.134}, "H2": {"Vzz_1e21_V_per_m2": 2.9, "asymmetry": 0.07, "isotope": "2H", "quadrupole_coupling_size_MHz": 0.2, "highest_NQR_line_MHz": 0.154}, "H3": {"Vzz_1e21_V_per_m2": 2.91, "asymmetry": 0.09, "isotope": "2H", "quadrupole_coupling_size_MHz": 0.201, "highest_NQR_line_MHz": 0.156}, "H4": {"Vzz_1e21_V_per_m2": 2.9, "asymmetry": 0.07, "isotope": "2H", "quadrupole_coupling_size_MHz": 0.201, "highest_NQR_line_MHz": 0.154}, "H5": {"Vzz_1e21_V_per_m2": 2.68, "asymmetry": 0.03, "isotope": "2H", "quadrupole_coupling_size_MHz": 0.185, "highest_NQR_line_MHz": 0.141}, "H6": {"Vzz_1e21_V_per_m2": 2.89, "asymmetry": 0.07, "isotope": "2H", "quadrupole_coupling_size_MHz": 0.2, "highest_NQR_line_MHz": 0.153}, "H7": {"Vzz_1e21_V_per_m2": 2.79, "asymmetry": 0.04, "isotope": "2H", "quadrupole_coupling_size_MHz": 0.193, "highest_NQR_line_MHz": 0.147}, "H8": {"Vzz_1e21_V_per_m2": 2.87, "asymmetry": 0.06, "isotope": "2H", "quadrupole_coupling_size_MHz": 0.199, "highest_NQR_line_MHz": 0.152}, "H9": {"Vzz_1e21_V_per_m2": 2.91, "asymmetry": 0.04, "isotope": "2H", "quadrupole_coupling_size_MHz": 0.201, "highest_NQR_line_MHz": 0.153}, "H10": {"Vzz_1e21_V_per_m2": 2.89, "asymmetry": 0.06, "isotope": "2H", "quadrupole_coupling_size_MHz": 0.2, "highest_NQR_line_MHz": 0.153}, "H11": {"Vzz_1e21_V_per_m2": 2.9, "asymmetry": 0.06, "isotope": "2H", "quadrupole_coupling_size_MHz": 0.201, "highest_NQR_line_MHz": 0.154}, "O1": {"Vzz_1e21_V_per_m2": 14.9, "asymmetry": 0.04, "isotope": "17O", "quadrupole_coupling_size_MHz": 9.2, "highest_NQR_line_MHz": 2.76}, "O2": {"Vzz_1e21_V_per_m2": -14.0, "asymmetry": 0.16, "isotope": "17O", "quadrupole_coupling_size_MHz": 8.64, "highest_NQR_line_MHz": 2.58}, "Br": {"Vzz_1e21_V_per_m2": 72.4, "asymmetry": 0.11, "Vzz_axis": "towards a neighbouring C", "isotope": "79Br", "quadrupole_coupling_size_MHz": 541, "highest_NQR_line_MHz": 271}}}, "ground_state": {"method": "r²SCAN+rVV10", "program": "dft", "energy_above_hull_meV_per_atom": 206, "magnetic_order": "none"}, "notes_on_the_results": {"notes": ["By Löwdin's projections, Br's p orbital along the axis of Vzz holds 1.20 electrons, and the two across it 1.94 each on average. These counts move charge from anions to cations, so they compare only between sites with like neighbours, and to about 0.03 electron. In our tests such counts followed large changes of a gradient, but not always those of about 10%.", "Where the asymmetry is near 1, Vzz's sign and axis say little."]}, "run_times": {"this_property": ["r²SCAN+rVV10 single point with electric field gradients (60 atoms, 75 k-points): 40 s on 16 vCPUs (Intel Xeon).", "r²SCAN+rVV10 single point (60 atoms, 75 k-points): 42 s on 16 vCPUs (Intel Xeon).", "Together these used 22 vCPU-minutes."]}}